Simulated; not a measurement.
{"material": "A free film of wurtzite (P6₃mc) GaN with (11-20) faces, 10 layers of cations thick, at +2% biaxial strain, bare", "series": ["A free film of wurtzite (P6₃mc) GaN with (11-20) faces, 10 layers of cations thick, bare. What changes is the strain.", "A free film of a compound in the phase wurtzite (P6₃mc) with (11-20) faces, 10 layers of cations thick, at +2% biaxial strain, bare. What changes is the compound."], "method": "Plane-wave PAW DFT in VASP 6.6.1, with static nuclei and a 600 eV cutoff, on a neutral periodic film of Ga20N20 with 14 Å of vacuum and a dipole correction. It was cut from the crystal's r²SCAN+rVV10 structure (indexed on a cell of 3.185, 3.185 and 5.188 Å at 90.0°, 90.0° and 120.0°), with a face of 5.292 × 5.626 Å at 90.0°. Energies are on a 2×3 k-mesh that is shifted off Γ. Levels are on a 4×4 one with Γ, which can miss a band's edge, and so are HSE06's energies, as differences from r²SCAN+rVV10's. One-shot HSE06 is HSE06's energy and levels on r²SCAN+rVV10's orbitals, without self-consistency. There is no vibrational energy, substrate or electrode. The learned potential PET-MAD, with an electrostatic term of ours, relaxed 188 arrangements of a face on 1 cut between the layers of cations, with the inside held, and then 10 whole films. With its steps, r²SCAN+rVV10 relaxed 1 structure. No larger cell was searched, and no other phase unless the film fell into it. Every atom was free, with no symmetry. The other functionals' values are single points on that structure and on its crystal's. By our own marks, a film keeps its phase if at most a twentieth of its middle layers' bonds break, as few are new, and as vectors they lie within 0.28 Å of the crystal's on average. A bond that moves by over 1.2 Å counts as broken.", "known_errors": ["r²SCAN+rVV10's bare surface energies, as means over Wulff shapes, against 17 measured on oxides, nearly all by calorimetry on powders: 28% off on average (our mark is 25%), and 7 are too large in size; the changes between them are 79% off (mark 50%), and 37 of 49 go the right way. This missed our marks. The measurements disagree too: monoclinic ZrO2 has 3.45 J/m² by its heat of solution (Radha et al., 2009), and 1.93 by that of adsorbing water (Drazin and Castro, 2015).", "r²SCAN+rVV10's shifts of the outer atoms, against 18 from diffraction on TiO2, Al2O3, MgO and ZnO: 64% off on average (our mark is 40%), and 12 are too large in size; 16 of 18 have the right sign. This missed our marks.", "The crystals' ionisation energies in HSE06, one-shot or self-consistent, against 9 from photoemission on oxides and GaN: 7% off on average (our mark is 10%), and 3 are too large in size; the changes between them are 71% off (mark 50%), and 24 of 27 go the right way. This missed our marks.", "A search with twice the effort, from another seed, found a lower form, by over 0.02 J/m², in 0 of 40 bare films that keep their phase. The largest gain was 0.00 J/m², or 0% of their mean surface energy.", "The records give the forms so found, but a film with no such start may have missed as much.", "In PBEsol, Quantum ESPRESSO's energies for each area differ from VASP's by 1.1% on average, in 82 of our bare films.", "On average over the 22 of our bare GaN films that had both, one-shot HSE06 differs from self-consistent HSE06 by 0.2% in the energy for each area, +0.15 eV (+2.4%) in the ionisation energy and -0.00 eV (-0.1%) in the gap."], "thickness_at_the_crystal's_density_nm": 1.57, "r²SCAN+rVV10_phase": "Of the 48 bonds that its middle has as cut, it has broken 0, and it has made 0 new. As vectors they lie 0.01 Å from the crystal's. The coordination there is 4.0. So it keeps its phase.", "energies": {"about": "The film's energy over that of its crystal under the same strain, for the area of its two faces, so it's their mean.", "surface_energy_J_per_m2": {"r²SCAN+rVV10": 2.065, "r²SCAN": 1.845, "PBEsol": 1.746, "LDA": 1.901, "one-shot HSE06": 1.751, "spread_as_percent_of_the_main_value": 15}, "the_compound's_usual_phase": "wurtzite (P6₃mc)", "the_film's_energy_over_that_phase's_crystal_meV_per_cation": {"r²SCAN+rVV10": 408.2, "r²SCAN": 361.8, "PBEsol": 347.6, "LDA": 395.8, "one-shot HSE06": 350.5}, "its_own_crystal's_part_of_that_meV_per_cation": {"r²SCAN+rVV10": 24.5, "r²SCAN": 18.9, "PBEsol": 23.1, "LDA": 42.4, "one-shot HSE06": 25.0}}, "r²SCAN+rVV10_stress": {"about": "The film's stress beyond its crystal's, as the mean of its two faces. It's positive where a face would shrink, and x is along the cell's first axis.", "surface_stress_N_per_m": {"xx": -1.5, "yy": -1.59, "xy": 0.0}, "the_crystal's_own_GPa": {"xx": 8.47, "yy": 7.28, "xy": 0.0}}, "r²SCAN+rVV10_polarisation": {"cations'_mean_shift_against_the_anions_along_x_y_and_the_normal_A": {"in_the_crystal": [0.664, 0.0, 0.0], "in_the_film's_middle": [0.664, 0.0, 0.0]}, "about_that_shift": "The film's is the crystal's, plus the mean change in each middle cation's offset from the centre of the 5 anions that are its nearest in the unstrained crystal.", "that_shift_in_the_middle_along_the_crystal's_as_percent_of_it": 100}, "levels_eV": {"the_top's_vacuum_over_the_bottom's": {"r²SCAN+rVV10": 0.0, "r²SCAN": 0.0, "PBEsol": 0.0, "LDA": 0.0}, "about_the_edges": "Against the vacuum beside each face. The film's own edges are its last filled and first empty levels, wherever in the film they lie. The crystal's edges are those of the bulk, placed by the mean potential at the middle layers' cations, so they leave out surface states and confinement.", "the_film's_own_edges": {"r²SCAN+rVV10": {"top": {"ionisation_energy": 6.11, "electron_affinity": 4.09}, "bottom": {"ionisation_energy": 6.11, "electron_affinity": 4.09}, "gap": 2.02}, "one-shot HSE06": {"top": {"ionisation_energy": 6.69, "electron_affinity": 3.78}, "bottom": {"ionisation_energy": 6.69, "electron_affinity": 3.78}, "gap": 2.91}}, "the_crystal's_edges": {"r²SCAN+rVV10": {"top": {"ionisation_energy": 5.99, "electron_affinity": 4.07}, "bottom": {"ionisation_energy": 5.99, "electron_affinity": 4.07}, "gap": 1.93}, "one-shot HSE06": {"top": {"ionisation_energy": 6.53, "electron_affinity": 3.76}, "bottom": {"ionisation_energy": 6.53, "electron_affinity": 3.76}, "gap": 2.78}}}, "r²SCAN+rVV10_structure": {"about": "Coordinations are Hoppe's effective ones, with their weighted bond lengths. An anion's charge is Bader's, with its hydrogens'. A face's anions are those down to 1.2 Å under its outer layer of cations.", "space_group_within_0.05_A": "Pca2_1", "its_cut_leaves_two_like_faces": true, "the_crystal": {"coordination": 4.0, "bond_A": 1.967, "bader_charge_e": 1.61, "anions": ["2 N on 4 cations at 1.97 Å, -1.61 e"]}, "layers_of_cations_from_the_top": {"coordination": [3.0, 4.0, 4.0, 4.0, 4.0, 4.0, 4.0, 4.0, 4.0, 3.0], "bond_A": [1.874, 1.961, 1.975, 1.966, 1.967, 1.967, 1.966, 1.975, 1.961, 1.874], "bader_charge_e": [1.52, 1.62, 1.6, 1.61, 1.61, 1.61, 1.61, 1.6, 1.62, 1.52]}, "spacings_between_them_A": [1.293, 1.645, 1.553, 1.58, 1.571, 1.579, 1.554, 1.645, 1.293], "their_changes_from_the_crystal's_percent": [-17.9, 4.5, -1.3, 0.3, -0.2, 0.3, -1.3, 4.5, -17.9], "each_face's_anions_and_any_foreign_ones_inside": {"top": ["2 N on 3 cations at 1.88 Å, -1.53 e"], "bottom": ["2 N on 3 cations at 1.88 Å, -1.53 e"]}, "cell_A": [[5.292, 0.0, 0.0], [0.0, 5.626, 0.0], [0.0, 0.0, 28.1]], "fractional_positions": {"N": "0.3664 0.8321 0.7514; 0.8664 0.1579 0.7514; 0.3714 0.3319 0.6966; 0.8715 0.6582 0.6966; 0.3740 0.8295 0.6401; 0.8740 0.1607 0.6401; 0.3732 0.3313 0.5840; 0.8732 0.6588 0.5840; 0.8735 0.1591 0.5280; 0.3735 0.8311 0.5280; 0.8735 0.6590 0.4720; 0.3735 0.3311 0.4720; 0.8733 0.1588 0.4160; 0.3732 0.8313 0.4160; 0.8742 0.6606 0.3599; 0.3742 0.3294 0.3599; 0.8716 0.1581 0.3034; 0.3716 0.8317 0.3034; 0.8666 0.6578 0.2486; 0.3666 0.3320 0.2486", "Ga": "0.5221 0.1262 0.7440; 0.0221 0.8639 0.7440; 0.4978 0.6579 0.6980; 0.9977 0.3322 0.6980; 0.4991 0.1600 0.6394; 0.9991 0.8301 0.6394; 0.4986 0.6611 0.5842; 0.9986 0.3291 0.5842; 0.4991 0.1607 0.5279; 0.9992 0.8296 0.5279; 0.9992 0.3295 0.4721; 0.4992 0.6606 0.4721; 0.9987 0.8291 0.4158; 0.4987 0.1610 0.4158; 0.9992 0.3301 0.3606; 0.4992 0.6599 0.3606; 0.9979 0.8321 0.3020; 0.4979 0.1578 0.3020; 0.0223 0.3638 0.2560; 0.5222 0.6260 0.2560"}}, "run_times": ["a crystal's r²SCAN+rVV10 relaxation in VASP, with steps from PET-MAD, 2 runs (4 atoms): 391 to 452 s each on 8 vCPUs (AMD EPYC).", "a search of the faces with the learned potential PET-MAD, 2 runs (40 atoms): 107 to 150 s each on 16 vCPUs (Intel Xeon).", "a film's r²SCAN+rVV10 relaxation in VASP, with steps from PET-MAD (40 atoms): 1,198 s on 16 vCPUs (Intel Xeon).", "a film's single points in VASP, in r²SCAN+rVV10, r²SCAN, PBEsol and the LDA, with Bader's charges by critic2 (40 atoms): 1,166 s on 16 vCPUs (AMD EPYC).", "a film's one-shot HSE06 single point in VASP, after one in r²SCAN+rVV10 (40 atoms): 1,494 s on 16 vCPUs (AMD EPYC).", "a crystal's single points in VASP, in r²SCAN+rVV10, r²SCAN, PBEsol and the LDA, with Bader's charges by critic2, 3 runs (4 atoms): 211 to 286 s each on 8 vCPUs (AMD EPYC, Intel Xeon).", "a crystal's one-shot HSE06 single point in VASP, after one in r²SCAN+rVV10, 3 runs (4 atoms): 320 to 633 s each on 8 vCPUs (AMD EPYC)."]}